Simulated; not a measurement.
{"formula": "NiNbO4", "space_group": "I4_1md", "property": "a calculation that gave no result", "of": {"calculation": "magnetocrystalline anisotropy", "settings": {"functional": "r2SCAN", "self-consistent": true}}, "method": {"name": "magnetocrystalline anisotropy, for the crystal as relaxed in r²SCAN+U (U = 2.4 eV on Ni)", "program": "dft"}, "notes": ["The remaining notes are on the crystal's structure and ground state.", "In our tests on oxides, the gap in r²SCAN with a U missed measured ones by 0.5 eV on average, and was about as often too wide as too narrow.", "r²SCAN+U can choose the wrong magnetic order, or give one to a crystal that really has none."], "caution": "The crystal's structure or ground state is in some doubt; see the notes after the results.", "structure": {"cell": {"a": 6.622, "c": 5.869}, "sites": [["Ni", "4a", 0, 0, 0], ["Nb", "4a", 0, 0, 0.4952], ["O", "8b", 0, 0.1899, 0.2461], ["O", "8b", 0, 0.1967, 0.7572]], "relaxed_in": "r²SCAN+U (U = 2.4 eV on Ni)", "starting_structure": "a calculated one from the Alexandria database"}, "ground_state": {"method": "r²SCAN+U", "program": "dft", "energy_above_hull_meV_per_atom": 110, "magnetic_order": "ferromagnetic"}, "notes_on_the_results": {"notes": ["The anisotropy is not settled, since letting the spins cant changes it by more than their canting explains, as where the runs fill the orbitals in different ways. The finest k-mesh has 125 points, with a smearing of 0.05 eV.", "The remaining notes are on the crystal's structure and ground state.", "Another structure of this formula, one built by analogy with a form of FeNbO₄, in space group C2/m, lies 5 meV per atom below the crystal."]}, "run_times": {"this_calculation": ["r²SCAN single point with force-theorem magnetic anisotropy, stopped by an error (12 atoms, 5×5×5 k-mesh, spin-polarised): 28 s on 16 vCPUs (AMD EPYC).", "r²SCAN single point (12 atoms, 5×5×5 k-mesh, spin-polarised): 36 s on 4 vCPUs (AMD EPYC).", "pymatgen, Ewald sums of magnetic dipoles: 1 s on 4 vCPUs (AMD EPYC).", "r²SCAN+SOC single point, 4 runs (12 atoms, 5×5×5 k-mesh): 88 s to 6.7 min each on 4 vCPUs (AMD EPYC), summing to 15 min.", "Together these used 70 vCPU-minutes."]}}